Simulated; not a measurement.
{"formula": "BaGe(PO4)2", "space_group": "C2/m", "property": "point defect", "of": {"defect": "V on Ge's site"}, "method": {"name": "r²SCAN supercell at one k-point, searched from several starting structures in PBEsol, corrected for its size, and set against HSE06's band edges", "program": "VASP 6.6.1, with our DFT code for the band edges and the permittivity, and pydefect 0.10.1 for the correction", "known_error": "Twenty-nine levels of Ti to Cu, nearly all in tetrahedral semiconductors, were 0.2 eV from measured ones on average, but both in gaps of over 3.5 eV were 0.8 too high; formation energies were 0.5 eV off for Schottky and Frenkel pairs, nearly all in halides, and a like calculation of neutral oxygen vacancies was 0.8 eV off."}, "notes": ["Charges from +1 to −3 were calculated, in a supercell of 96 atoms whose images lie 10.6 Å apart. There, at one mean-value k-point, away from Γ, VASP relaxed 29 defect structures with PBEsol, and then, with r²SCAN, the best at each charge that the defect held. A relaxation stops, often at its first step in the second functional, once it is predicted to gain under 4 meV more in the first or 8 meV in the second, and that gain is counted. One that runs out of steps may have up to 50 meV left. The size correction (after Kumagai and Oba) uses a static permittivity of 7.1 to 10.5 by axis.", "Only the nearest neighbours are listed, so longer bonds may be left out.", "The remaining notes are on the crystal's structure and ground state.", "The gap in r²SCAN is typically 20 to 30% too narrow, by our tests."], "caution": "Some of these results are doubtful; see the notes after them.", "values": {"stable_charges": null, "transition_levels": null, "formation_energy_with_fermi_level_at_valence_band_top_eV": null, "formation_energy_with_fermi_level_in_mid_gap_eV": null}, "structure": {"cell": {"a": 7.978, "b": 5.091, "c": 7.735, "beta": 95.07}, "sites": [["Ba", "2a", 0, 0, 0], ["Ge", "2c", 0, 0, 0.5], ["P", "4i", 0.3694, 0, 0.696], ["O", "4i", 0.2291, 0, 0.5493], ["O", "4i", 0.3174, 0, 0.8794], ["O", "8j", 0.0189, 0.253, 0.3244]], "relaxed_in": "r²SCAN", "starting_structure": "a measured one from the Crystallography Open Database"}, "ground_state": {"method": "r²SCAN", "program": "our DFT code", "energy_above_hull_meV_per_atom": 0, "magnetic_order": "none"}, "notes_on_the_results": {"notes": ["The band edges are HSE06's, by our DFT code, 6.5 eV apart. Aligned by the mean electrostatic potential, HSE06's valence-band top lies 0.85 eV below r²SCAN's, and its conduction-band bottom 0.38 eV above r²SCAN's, whose gap is 5.31 eV with the supercell's settings. Unless it is said below, a deep level stays put while those edges move, so its depth changes by that edge's shift.", "The defect's levels aren't settled, since at a charge of −2 a run didn't finish or didn't settle.", "The study goes on without counting those runs of the defect, so none of the numbers below is settled. That leaves no calculated state at a charge of −2, though one there may be stable. It may lie far lower, so any formation energy below may be far too high, and any charge beyond those that were calculated is a guess. As the Fermi level rises through the gap, the defect's charge goes from +1 to 0, then −1, then −3. (+1/0) lies 1.95 eV above the valence-band top and 4.59 eV below the conduction-band bottom. (0/−1) lies 3.54 eV above the valence-band top and 3.00 eV below the conduction-band bottom. (−1/−3) isn't settled: at a charge of −2, a state that holds its hole may be missing. Whatever that state's energy, the charges −1 and −3 cross 5.66 eV above the valence-band top and 0.88 eV below the conduction-band bottom. The charge of −1 may not be stable at all, since the state at a charge of −2 may lie lower. A missing state could only deepen the donor level.", "At a charge of +1, it has 6 O at 1.83 to 1.89 Å, where Ge had 6 O at 1.83 to 1.89 Å. At a charge of 0, with one unpaired electron and 92% of the atoms' spin on one V, it has 6 O at 1.86 to 1.95 Å, where Ge had 6 O at 1.83 to 1.89 Å. At a charge of −1, with two unpaired electrons and 98% of the atoms' spin on one V, it has 6 O at 1.95 to 2.01 Å, where Ge had 6 O at 1.83 to 1.89 Å. At a charge of −3, with two unpaired electrons and 97% of the atoms' spin on one V, it has 6 O at 1.94 to 2.04 Å, where Ge had 6 O at 1.83 to 1.89 Å, and 2 O atoms have moved 0.9 Å off their sites.", "Formation energy, not settled: 0.14 eV with the Fermi level in mid-gap (−1.81 eV at the valence-band top and −4.61 eV at the conduction-band bottom), under the conditions of growth that favour the defect most, with chemical potentials, counted from the elements at 0 K, of −5.41 eV for V and −2.88 eV for Ge, in equilibrium with solid BaV(PO₄)₂ from OQMD. Where the energy is below zero, the defect would form until it had moved the Fermi level.", "At a charge of −1 the defect can capture a hole from the valence-band top, which frees 3.54 eV. Its luminescence isn't settled, since its levels aren't, so these numbers are only for information. The atoms then move, by 1.7 amu^½ Å in mass-weighted distance, and give 1.08 eV to phonons, so the emission peaks at 2.46 eV. Of that relaxation, 0.42 eV is the correction for the cell's size, mostly for the ions' polarisation beyond it. The motion and its forces are only those within the cell. By the forces that set off that motion, the phonons' mean energy is 105 meV, and so the Huang–Rhys factor is 10. That makes the band 0.80 eV wide at half its height in the cold, and 0.81 eV at 300 K. The two states' parabolas cross 1.4 eV up, which is the classical barrier to capture without light. Any error in HSE06's gap passes into these energies.", "At a charge of −2 and −3 at least one starting structure didn't settle, or rearranged the whole cell, and is left out. Where V has a partly filled d or f shell, its levels are less sure, since r²SCAN misplaces such a shell."]}, "run_times": {"this_property": ["Our DFT code, r²SCAN single point (12 atoms, 64 k-points): 8 s on 4 vCPUs (AMD EPYC).", "Our DFT code, HSE06 single point with band energies (12 atoms, 36 k-points, bands at 2 k-points): 40 s on 16 vCPUs (AMD EPYC).", "Our DFT code, r²SCAN single point with band energies (12 atoms, 147 k-points, bands at 4 k-points): 11 s on 4 vCPUs (AMD EPYC).", "Our DFT code, r²SCAN DFPT Γ-point phonons, permittivity and Born charges with their ground state (12 atoms, 64 k-points, further k-points of its own for the field's response): 19 s on 16 vCPUs (AMD EPYC).", "pydefect, finite-size charge corrections, 24 runs: 2 to 4 s each on 4 vCPUs, summing to 62 s.", "Its runs, timed or not, include those on the perfect crystal, and any on an element, but not those behind its hull of competing phases."]}}